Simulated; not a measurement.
{"formula": "SrBiF5", "space_group": "C2/c", "property": "Seebeck coefficient against doping and temperature", "of": {"carriers": "holes"}, "method": {"name": "Boltzmann equation at a constant relaxation time, on HSE06's bands with spin–orbit coupling, as our own script fitted them to its levels and r²SCAN's", "program": "The DFT code and BoltzTraP2 26.3.1", "known_error": "In our only tests with gaps over 1 eV in r²SCAN, on three oxides and TiCoSb, whose gaps reach 2.2 eV, it fell short of all 14 measured coefficients, typically by a third. Our checks add no k-points between the lines that a note describes, so a value can occasionally be off by several times what they show, above all where many bands cross near an edge, as in a supercell."}, "notes": ["Each mass is that of one parabolic band with as many holes and the same conductivity or Seebeck coefficient.", "While one sign of carrier conducts, the coefficient depends on how the relaxation time changes with energy, and not on its length. The second set of values has scattering in proportion to the density of states, which in doped crystals missed measurements by more, nearly always falling short, and sometimes had the wrong sign.", "The highest power factor is sought among the dopings of 10¹⁷ to 10²¹ per cm³ that give the coefficient the carriers' own sign, and leave the Fermi level within 0.5 eV of the gap.", "Doping only moves the Fermi level in the static crystal's bands, which is crude at 10²¹ per cm³. Phonon drag and polarons are left out, and whether the crystal can be so doped or so heated isn't calculated.", "The remaining notes are on the crystal's structure and ground state.", "Without spin–orbit coupling, the gap in r²SCAN of a compound of Pb, Bi or Po can be far wider than the real one, as it is in PbTe and Bi₂Te₃.", "With spin–orbit coupling a gap in r²SCAN is usually too narrow, so it needn't be nearer the real one than the gap without."], "caution": "Some of these results are doubtful; see the notes after them.", "structure": {"cell": {"a": 4.363, "b": 16.026, "c": 5.783, "beta": 92.67}, "sites": [["Sr", "4e", 0, 0.179, 0.25], ["Bi", "4e", 0, 0.4225, 0.25], ["F", "4e", 0, 0.8689, 0.25], ["F", "8f", 0.0069, 0.3076, 0.9949], ["F", "8f", 0.2439, 0.4582, 0.6082]], "relaxed_in": "r²SCAN", "starting_structure": "a calculated one, made by putting other elements into a structure from the Materials Project or the Crystallography Open Database and relaxing it with the learned potential PET-OMat"}, "values": {"net_doping_per_cm3": [1e+18, 1e+19, 1e+20, 1e+21], "seebeck_coefficient_microvolt_per_K": {"300 K": [629, 430, 232, 55], "600 K": [687, 489, 291, 99], "900 K": [722, 524, 326, 132]}, "seebeck_coefficient_with_scattering_by_density_of_states_microvolt_per_K": {"300 K": [624, 425, 227, 45], "600 K": [675, 477, 278, 81], "900 K": [703, 504, 306, 105]}, "seebeck_coefficient_by_axis_microvolt_per_K": {"best conducting": {"300 K": [628, 429, 231, 54], "600 K": [686, 487, 289, 98], "900 K": [722, 524, 325, 133]}, "second": {"300 K": [631, 433, 235, 58], "600 K": [690, 492, 294, 100], "900 K": [722, 524, 325, 127]}, "third": {"300 K": [null, null, null, null], "600 K": [null, null, null, null], "900 K": [null, null, null, null]}}, "conductivity_over_relaxation_time_1e18_per_ohm_m_s": {"300 K": [0.013, 0.13, 1.3, 12], "600 K": [0.012, 0.12, 1.2, 11], "900 K": [0.011, 0.11, 1.1, 9.8]}, "conductivity_over_relaxation_time_by_axis_1e18_per_ohm_m_s": {"best conducting": {"300 K": [0.028, 0.28, 2.8, 24], "600 K": [0.026, 0.26, 2.5, 23], "900 K": [0.023, 0.23, 2.3, 21]}, "second": {"300 K": [0.011, 0.11, 1.1, 10], "600 K": [0.011, 0.11, 1.1, 9.7], "900 K": [0.0097, 0.097, 0.96, 8.7]}, "third": {"300 K": [null, null, null, null], "600 K": [null, null, null, null], "900 K": [null, null, null, null]}}, "fermi_level_below_the_valence_band_top_eV": {"300 K": [-0.14, -0.08, -0.01, 0.12], "600 K": [-0.31, -0.19, -0.07, 0.11], "900 K": [-0.51, -0.33, -0.14, 0.09]}, "conductivity_mass_in_electron_masses": {"300 K": [2.1, 2.1, 2.2, 2.4], "600 K": [2.3, 2.3, 2.3, 2.6], "900 K": [2.6, 2.6, 2.6, 2.9]}, "seebeck_mass_in_electron_masses": {"300 K": [2.9, 2.8, 2.7, 1.9], "600 K": [2.2, 2.2, 2.2, 1.8], "900 K": [2.0, 2.0, 1.9, 1.7]}, "highest_power_factor_over_relaxation_time_1e10_W_per_m_K2_s": {"300 K": 7.8, "600 K": 14, "900 K": 18}, "doping_at_that_power_factor_per_cm3": {"300 K": 2e+20, "600 K": 4e+20, "900 K": 6e+20}, "seebeck_coefficient_at_that_power_factor_microvolt_per_K": {"300 K": 170, "600 K": 176, "900 K": 178}, "gap_of_these_bands_eV": 5.15}, "ground_state": {"method": "r²SCAN", "program": "dft", "energy_above_hull_meV_per_atom": 21, "magnetic_order": "none"}, "notes_on_the_results": {"notes": ["The bands are r²SCAN's, corrected by a fit to HSE06's own levels at 45 k-points. Near the edges the fit misses a point that is left out of it by about 1 meV, on average.", "The bands have a gap of 5.15 eV, against a gap of 4.32 eV in r²SCAN with spin–orbit coupling.", "Within 0.3 eV of their top, the valence bands have maxima at the zone-boundary point k = (0.5, 0.5, 0) (one valley). Here k is in the reciprocal axes of the conventional cell. Valleys with a barrier of under 15 meV between them count as one. Where two bands cross, the interpolation can make the crossing look like a valley.", "The sums count the calculated bands' states within 1.2 eV of the band edges, with BoltzTraP2's limit on the Fermi function's argument (fd._FD_XMAX) set to 60. For the second set, our script finds the mean squared velocity at each energy in bins of 0.005 meV, on up to eight randomly shifted k-meshes.", "BoltzTraP2 interpolated the bands from 494 k-points that symmetry leaves distinct, and misses further points near the edges by about 1 meV. The crystal's lattice planes lie up to 8.0 Å apart, so each k-point near a band edge was put on a line of 12 across the zone, at right angles to those planes. As a check, the sums were repeated with lines of half as many, and with a Fourier series that is smoother from one line to the next, each time with other random shifts. That changes the given tables of Seebeck coefficients and conductivities by 1% or less, with a coefficient's size taken as at least 86 μV/K and at most 500. The values along an axis are null wherever it conducts under 2% as well as the best, since the fit's errors of a few meV can exceed the bands' own dispersion along it.", "The values without an axis are for grains of all orientations side by side. In so low a symmetry the axes are the conductivity's principal ones, which are found anew at each doping and temperature. It can conduct under 5% as well along the third as it does at best, so the coefficient there is of little use."]}, "run_times": {"this_property": ["r²SCAN+SOC single point with band energies, 5 runs (14 atoms, 48 k-points): from 10 s (bands at 4 k-points) to 25 s (bands at 74 k-points) on 16 vCPUs (AMD EPYC), summing to 97 s.", "Gaussian-process model of a hybrid's correction to the bands, 3 runs: 1 s each on 4 vCPUs (AMD EPYC), summing to 3 s.", "HSE06+SOC single point with band energies, 3 runs (14 atoms, 36 k-points, light settings): from 78 s (bands at 9 k-points) to 1.7 min (bands at 12 k-points) on 16 vCPUs (AMD EPYC), summing to 4.5 min.", "r²SCAN+SOC single point with band energies, 3 runs (14 atoms, 48 k-points): from 80 s (bands at 104 k-points) to 83 s (bands at 105 k-points) on 16 vCPUs (Intel Xeon), summing to 4.1 min.", "BoltzTraP2, band interpolation and Boltzmann transport, 3 runs (14 atoms, 4 bands): from 6 s (262 irreducible k-points) to 8 s (494 irreducible k-points) on 4 vCPUs (AMD EPYC), summing to 22 s.", "BoltzTraP2, band interpolation and search for valleys (14 atoms, 4 bands, 186 irreducible k-points): 3 s on 4 vCPUs (AMD EPYC).", "Together these used 2.8 vCPU-hours."]}}